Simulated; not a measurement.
{"formula": "Cs3Ce2BiTe6", "space_group": "C2/m", "property": "magnetic ordering temperature, exchange couplings and magnons", "method": {"name": "r²SCAN+rVV10 fit to collinear orders' energies, with a classical Monte Carlo", "program": "The DFT code and UppASD 6.0.2", "known_error": "Our tests had too few crystals with such spins to give its error."}, "notes": ["These values belong to the calculated collinear order, which may well not be the real one, and another order would have others.", "The couplings are from the energies of collinear orders, with the relaxed crystal held. 16 runs were made, in cells of up to 24 atoms. The k-meshes have 12 to 27 points.", "The Curie–Weiss temperature is much rougher than an ordering temperature, and can have the wrong sign where couplings compete.", "With the same couplings, quantum spins S would have mean-field and Curie–Weiss temperatures (S + 1)/S times as large as these classical ones.", "The remaining notes are on the crystal's structure and ground state.", "r²SCAN leaves the 4f electron of trivalent Ce at the Fermi level, which can make an insulator a metal. A partly filled 4f shell has several states in r²SCAN, and a calculation can end in one that is up to 0.1 eV per atom above the lowest.", "With spin–orbit coupling a gap in r²SCAN+rVV10 is usually too narrow, so it needn't be nearer the real one than the gap without.", "r²SCAN+rVV10 can choose the wrong magnetic order, or give one to a crystal that really has none."], "caution": "Some of these results are doubtful; see the notes after them.", "structure": {"cell": {"a": 8.072, "b": 13.985, "c": 9.248, "beta": 106.93}, "sites": [["Cs", "2a", 0, 0, 0], ["Cs", "4g", 0, 0.332, 0], ["Ce", "4h", 0, 0.1665, 0.5], ["Bi", "2d", 0, 0.5, 0.5], ["Te", "4i", 0.2362, 0, 0.6966], ["Te", "8j", 0.23, 0.3353, 0.6958]], "relaxed_in": "r²SCAN+rVV10", "starting_structure": "a calculated one from the Alexandria database"}, "values": {"neel_temperature_K": null}, "ground_state": {"method": "r²SCAN+rVV10", "program": "dft", "energy_above_hull_meV_per_atom": 6, "magnetic_order": "antiferromagnetic", "kind_of_order_is_decided_in_this_method": false}, "notes_on_the_results": {"notes": ["Those differ slightly, which adds to the error of any difference between the runs, and can by itself fail a check.", "The fit is too poor for any of the figures below to be given as a value. Such a misfit comes from couplings of more than two spins, from orbitals that are filled differently in different orders, or from longer couplings than could be fitted.", "They are fitted to E = −Σ J e·e over pairs of unit vectors, so a positive J favours parallel spins. There are 7 couplings, out to 9.3 Å, which take in those of longer bonds. Of the couplings, 6 are too small to tell from none, and taken as none. The fit has no separate term for one bond within that reach, at 9.33 Å, so its coupling is either missing or taken in by others. The fit misses the energies by 50 meV per spin, where those energies span 190 meV per spin. The spins are Ce 1.0 μB, by the orders' net moments. Spin–orbit coupling is left out, and the functional describes the f moments of Ce badly, so what follows may be far from the truth.", "The chief couplings in meV, each with the first atom's number of such neighbours and how their spins lie: Ce–Ce −23.3 (2 at 9.25 Å, half opposed).", "All of one atom's couplings add up to: Ce 0.00 meV. In such a sum each counts as positive where it favours this order. In the model, parallel spins lie 23 meV per spin above this order, with the structure held.", "Cooled in UppASD, the model ends in a spiral or canted state, 23 meV per spin below this order. In that state the Ce–Ce pairs at 9.25 Å that are parallel in this order have a mean cosine of −1.00. The gain is under twice what the fit misses its own energies by, so it doesn't show which state is really lower.", "In a classical Monte Carlo (UppASD) the cooled state orders at 4.5 K, against 180 K in mean field. That state isn't the collinear order that was calculated. Its couplings of over a twentieth of the strongest join the spins only into chains. The Monte Carlo's figure then rests on what little holds the order together, and on the shape of the sample that was simulated, so it isn't given as a value. Whether and where the real crystal orders would also depend on quantum fluctuations and on the anisotropy, which is left out. The Curie–Weiss temperature is −180 K for these classical spins.", "The remaining notes are on the crystal's structure and ground state.", "The magnetic order is undecided, since the lowest states are too close to rank with confidence.", "The ground state's band edges weren't searched for again with spin–orbit coupling, so its gap with that may be too wide.", "Beside the open 4f shell of trivalent Ce, the gap in r²SCAN+rVV10 usually opens at the 4f levels, and one of this size was typically a third of HSE06's in our tests."]}, "run_times": {"this_property": ["r²SCAN+rVV10 single point, 5 runs (24 atoms, 12 k-points, spin-polarised): 14 to 55 s each on 16 vCPUs, summing to 3.4 min.", "r²SCAN+rVV10 single point, 2 runs (12 atoms, 3×3×3 k-mesh, spin-polarised): 7.2 to 11 min each on 4 vCPUs (Intel Xeon).", "r²SCAN+rVV10 single point, 9 runs (24 atoms, 12 k-points, spin-polarised): 42 s to 5.2 min each on 16 vCPUs, summing to 26 min.", "UppASD, classical Heisenberg Monte Carlo temperature scan with the model's ground state (4 spins and 4 couplings per cell, supercells of some thousands of spins): 33 s on 16 vCPUs (Intel Xeon).", "Together these used 9.0 vCPU-hours."]}}